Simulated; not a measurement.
{"formula": "Ba2Au4Ga3Si", "space_group": "P-4m2", "property": "orbital make-up of the electronic states", "method": {"name": "r²SCAN, with Löwdin's projections of the states", "program": "our DFT code", "known_error": "In our tests on 61 crystals, our DFT code and VASP agreed within 0.05 eV on a centre and 1 point on a share nine times in ten, but another choice of orbitals often changes a share by 10 to 60% of itself, and typically moves a centre by 0.1 eV, or by 0.3 for an early metal's d and 0.7 for a metal's p."}, "notes": ["Our DFT code projects the states on free atoms' orbitals, made orthogonal by Löwdin's method, and our own script averages over energy, so counts and shares are approximate.", "A shell's centre is the mean energy of the middle 80% of its filled states, over all its element's atoms, and its marks are the means around their 10% and 90% points. Its count includes its share of the bonds, so a formally empty shell has one too.", "Energies are from the Fermi level, and states are counted down to −12 eV, or −17 for Ba 5p, Ga 4s, Ga 4p and Si 3p. A shell may have gaps between its marks, so its centre is a mean and needn't be a level. Weight in a distant band can pull a mark far out, and the centre too.", "Densities of states are of both spins, and are converged to about 5%, except beside narrow peaks and in dips. Those at the Fermi level are averaged over about 0.1 eV, so beside a steep edge they take in its tail.", "The rest of the states lies in shells that aren't named, such as most elements' outer s, or in no orbital, as between the atoms. Most metals' empty p shells aren't projected on, so their neighbours' counts and shares take in part of that weight.", "The empty d shell of Ba is projected on for the shares, and not for the counts.", "The d shell of Ba is wide enough to take in part of the neighbours' states, so its weight at the Fermi level can be too high.", "These states are calculated without spin–orbit coupling, which would split Au 5d and Ba 5p."], "structure": {"cell": {"a": 4.646, "c": 10.431}, "sites": [["Ba", "2g", 0, 0.5, 0.2546], ["Au", "1a", 0, 0, 0], ["Au", "1b", 0.5, 0.5, 0], ["Au", "2g", 0, 0.5, 0.6179], ["Ga", "1c", 0.5, 0.5, 0.5], ["Ga", "2g", 0, 0.5, 0.8788], ["Si", "1d", 0, 0, 0.5]], "relaxed_in": "r²SCAN", "starting_structure": "a calculated one from the Alexandria database"}, "values": {"filled_shells": {"Ba 5p": {"electrons_per_atom": 6.0, "centre_eV": -13.51, "lower_mark_eV": -13.7, "upper_mark_eV": -12.4}, "Au 5d": {"electrons_per_atom": 9.6, "centre_eV": -5.03, "lower_mark_eV": -6.1, "upper_mark_eV": -3.8}, "Ga 4s": {"electrons_per_atom": 1.5, "centre_eV": -6.15, "lower_mark_eV": -8.6, "upper_mark_eV": -1.5}, "Ga 4p": {"electrons_per_atom": 2.5, "centre_eV": -2.95, "lower_mark_eV": -7.5, "upper_mark_eV": -0.3}, "Si 3p": {"electrons_per_atom": 3.1, "centre_eV": -3.03, "lower_mark_eV": -6.8, "upper_mark_eV": -0.6}}, "states_at_the_fermi_level_per_eV_per_atom": 0.55, "mean_states_per_eV_per_atom_in_ranges_from_the_fermi_level": {"−1.5 to 0 eV": 0.42, "−0.3 to 0 eV": 0.47, "0 to 0.3 eV": 0.49, "0 to 1.5 eV": 0.4}, "shares_at_the_fermi_level_percent": {"Ga 4p": 43, "Ba 5d": 24, "Au 5d": 9, "Si 3p": 9, "Ga 4s": 4, "the rest": 10}, "states_at_the_fermi_level_per_eV_per_atom_of_its_element": {"Ba 5d": 0.67, "Au 5d": 0.13, "Ga 4s": 0.08, "Ga 4p": 0.8, "Si 3p": 0.48}}, "ground_state": {"method": "r²SCAN", "program": "our DFT code", "energy_above_hull_meV_per_atom": 23, "magnetic_order": "none"}, "notes_on_the_results": {"notes": ["Within 1.5 eV of the Fermi level the density of states, per eV and atom and averaged over about 0.1 eV, is highest (0.56) at +0.05 eV. It stays above half of that from −2.73 to +1.18 eV, which reaches beyond those 1.5 eV. Within 1.5 eV of the Fermi level it is lowest (0.25) at the upper end of that range."]}, "run_times": {"this_property": ["Our DFT code, r²SCAN single point with density of states, 2 runs (10 atoms, 256 k-points, 1,372-point k-mesh for the density of states): 36 to 43 s each on 16 vCPUs (AMD EPYC).", "Of these, the runs added for the analysis of the shells (methods run: r²SCAN) used 11 vCPU-minutes.", "Of these, the runs added for the analysis of the Fermi level (methods run: r²SCAN) used 9.6 vCPU-minutes.", "A calculation may also rest on runs that weren't added for it."]}}